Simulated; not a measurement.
{"material": "amorphous Zr₀.₈Si₀.₂O₂ on InP", "family": "amorphous insulators on silicon, germanium and other cubic channels", "design": {"channel": "InP", "host": "Zr", "guest": "Si", "share": 0.2, "nitrogen": 0}, "what": "one periodic stack of amorphous Zr₀.₈Si₀.₂O₂ and InP(001), with two interfaces", "formula": "In48Zr36O102P40Si9", "method": "A stack is periodic, with two abrupt interfaces on InP(001), and has no native oxide, interlayer, hydrogen or fixed charge. Both of the channel's faces end in In. The insulator has just enough extra anions to take the electrons of the faces' cut bonds. The insulator was melted and quenched between the faces by the learned potential PET-MAD, with every mass set to 25 u, under restraints that keep the channel whole, its back bonds free of anions, the anions apart and the film unpolarised. Then r²SCAN relaxed it for up to about eight steps at one k-point, with the channel's inner planes held, and lined up the two sides by the potentials at their atoms. The insulator's edges are medians over 6 cells of the glass alone, which PET-MAD quenched and r²SCAN relaxed. They are from PBE0 with 1/ε∞ of exact exchange, in one snapshot of PET-MAD's zero-point and 300 K vibrations. The channel's edges are HSE06's at r²SCAN's lattice, with the valence edge raised as spin–orbit coupling raises r²SCAN's. The code is our DFT code, but for the channel's lattice and spin–orbit shift and the glass's ε∞, which are VASP's.", "check_against_measurements": {"summary": "This method failed its check, against internal photoemission from one group on 12 channels and photoemission from seven groups on silicon. Between channels, a change in the insulator's conduction edge over the channel's valence edge was 0.68 eV off (root mean square), where 0.5 was allowed and predicting no change gives 0.70. A change of insulator was 0.69 eV off for electrons, against 0.64, and 0.87 for holes, against 0.92. Without silica, both were about twice as far off as predicting no change. Against internal photoemission, the conduction edges of insulators other than silica lay 0.5 eV too low on silicon, on average, and 0.5 eV too high on germanium. Barriers for holes were 0.7 eV too high on average, and Al₂O₃'s and HfO₂'s on silicon 0.9 to 2.3 eV too high. Nine of the alloy channels weren't compared, SiGe among them. The channel's gap, which the barrier for electrons subtracts, is unchecked, as are the density, the permittivity and the bonds.", "properties": {}}, "caveats": ["The potential feels no long-range field, and it sets where the ions near the interface end up, and so the interface's dipole. Melting eight pairs again in r²SCAN moved their mean barriers by up to 0.7 eV, and the standard errors leave that out.", "A stack has a gap if r²SCAN gives it over 0.3 eV at its one k-point. The others are averaged in, and the mean is unsound if they are the majority.", "By our own rule, a cell is partly crystallised if its cations' strongest Bragg peak is over half a perfect crystal's. Glassy ones have 0.15 to 0.4 of it, and some lie between.", "The hybrid's gaps of these glasses can miss those of real films by about 2 eV either way. Silica's is 9.9 eV against a measured 8.9 (Afanas'ev and Stesmans, 2000)."], "this_stack": {"electron_barrier_ev": 2.573, "hole_barrier_ev": 2.198, "r2scan_gap_at_one_k_point_ev": 1.656}, "mean_of_all_stacks": {"electron_barrier_ev": 2.471, "hole_barrier_ev": 2.301, "percent_with_a_gap": 100.0}, "partly_crystallised": false, "strongest_bragg_peak_of_the_cations": 0.167, "mean_atom_of_the_channel_faces": {"bonds_to_insulator_anions": 2.375, "bonds_to_insulator_cations": 0.188, "bonds_along_the_face": 0.125, "share_with_under_four_bonds": 0.0}, "largest_force_left_ev_angstrom": 0.486, "quench_ps": 13.8, "structure_from_learned_potential": {"lattice_angstrom": [[11.81, 0.0, 0.0], [0.0, 11.81, 0.0], [0.0, 0.0, 31.515]], "sites_fractional": [["In", 0.0048, 0.0264, 0.4671], ["In", 0.2543, 0.2295, 0.459], ["In", 0.0346, 0.5128, 0.4625], ["In", 0.2044, 0.7865, 0.4926], ["In", 0.4728, 0.9461, 0.4755], ["In", 0.7755, 0.3074, 0.4843], ["In", 0.4975, 0.5134, 0.4597], ["In", 0.7433, 0.7311, 0.4672], ["P", 0.1405, 0.3719, 0.4177], ["P", 0.3933, 0.107, 0.423], ["P", 0.118, 0.8802, 0.425], ["P", 0.3592, 0.6416, 0.4255], ["P", 0.6326, 0.3733, 0.4243], ["P", 0.8652, 0.147, 0.4269], ["P", 0.6231, 0.8658, 0.4234], ["P", 0.8859, 0.6237, 0.4212], ["In", 0.9974, 0.2494, 0.3752], ["In", 0.2502, 0.9976, 0.376], ["In", 0.0023, 0.7552, 0.3748], ["In", 0.2614, 0.5089, 0.3741], ["In", 0.5057, 0.2487, 0.3761], ["In", 0.7501, 0.0039, 0.3787], ["In", 0.4959, 0.7452, 0.3755], ["In", 0.7527, 0.4995, 0.3753], ["P", 0.125, 0.125, 0.3279], ["P", 0.375, 0.375, 0.3279], ["P", 0.125, 0.625, 0.3279], ["P", 0.375, 0.875, 0.3279], ["P", 0.625, 0.125, 0.3279], ["P", 0.875, 0.375, 0.3279], ["P", 0.625, 0.625, 0.3279], ["P", 0.875, 0.875, 0.3279], ["In", 0.0, 0.0, 0.2811], ["In", 0.25, 0.25, 0.2811], ["In", 0.0, 0.5, 0.2811], ["In", 0.25, 0.75, 0.2811], ["In", 0.5, 0.0, 0.2811], ["In", 0.75, 0.25, 0.2811], ["In", 0.5, 0.5, 0.2811], ["In", 0.75, 0.75, 0.2811], ["P", 0.125, 0.375, 0.2342], ["P", 0.375, 0.125, 0.2342], ["P", 0.125, 0.875, 0.2342], ["P", 0.375, 0.625, 0.2342], ["P", 0.625, 0.375, 0.2342], ["P", 0.875, 0.125, 0.2342], ["P", 0.625, 0.875, 0.2342], ["P", 0.875, 0.625, 0.2342], ["In", 0.0, 0.25, 0.1874], ["In", 0.25, 0.0, 0.1874], ["In", 0.0, 0.75, 0.1874], ["In", 0.25, 0.5, 0.1874], ["In", 0.5, 0.25, 0.1874], ["In", 0.75, 0.0, 0.1874], ["In", 0.5, 0.75, 0.1874], ["In", 0.75, 0.5, 0.1874], ["P", 0.125, 0.125, 0.1405], ["P", 0.375, 0.375, 0.1405], ["P", 0.125, 0.625, 0.1405], ["P", 0.375, 0.875, 0.1405], ["P", 0.625, 0.125, 0.1405], ["P", 0.875, 0.375, 0.1405], ["P", 0.625, 0.625, 0.1405], ["P", 0.875, 0.875, 0.1405], ["In", 0.9949, 0.0089, 0.093], ["In", 0.2459, 0.2537, 0.0928], ["In", 0.9963, 0.509, 0.0904], ["In", 0.2416, 0.7575, 0.0945], ["In", 0.4969, 0.0064, 0.0923], ["In", 0.7467, 0.2527, 0.0946], ["In", 0.5015, 0.4977, 0.0945], ["In", 0.7504, 0.7511, 0.0948], ["P", 0.131, 0.3819, 0.0415], ["P", 0.3707, 0.1345, 0.0443], ["P", 0.1179, 0.8822, 0.0464], ["P", 0.3725, 0.6289, 0.0519], ["P", 0.6228, 0.3718, 0.0451], ["P", 0.8716, 0.1395, 0.0464], ["P", 0.6364, 0.8877, 0.0489], ["P", 0.8753, 0.6436, 0.045], ["In", 0.9806, 0.2758, 0.9976], ["In", 0.2508, 0.9968, 0.9997], ["In", 0.975, 0.8068, 0.9903], ["In", 0.272, 0.5024, 0.9988], ["In", 0.48, 0.2716, 0.9947], ["In", 0.7693, 0.9977, 0.9953], ["In", 0.5139, 0.7481, 0.0127], ["In", 0.7443, 0.5078, 0.0027], ["O", 0.5264, 0.9031, 0.9173], ["Zr", 0.4622, 0.4594, 0.8162], ["O", 0.1452, 0.1138, 0.4935], ["Zr", 0.3932, 0.8101, 0.757], ["O", 0.3065, 0.4185, 0.8374], ["O", 0.3535, 0.8572, 0.5057], ["O", 0.4442, 0.7036, 0.9507], ["O", 0.0504, 0.3194, 0.758], ["O", 0.2101, 0.9822, 0.6451], ["O", 0.9394, 0.0198, 0.5288], ["O", 0.391, 0.933, 0.7075], ["Zr", 0.5209, 0.5446, 0.934], ["Zr", 0.5236, 0.2359, 0.6434], ["O", 0.64, 0.6375, 0.9743], ["O", 0.6415, 0.2038, 0.8855], ["O", 0.4289, 0.1849, 0.9384], ["O", 0.3673, 0.8016, 0.6234], ["O", 0.9068, 0.4409, 0.9804], ["O", 0.1869, 0.0115, 0.8566], ["O", 0.2495, 0.6479, 0.5779], ["Zr", 0.9374, 0.4305, 0.5611], ["Zr", 0.3927, 0.518, 0.7087], ["Zr", 0.367, 0.101, 0.7372], ["Zr", 0.1205, 0.6837, 0.8079], ["O", 0.2, 0.6752, 0.6575], ["O", 0.2236, 0.4526, 0.6963], ["O", 0.8976, 0.5779, 0.5862], ["O", 0.3332, 0.6717, 0.7285], ["Zr", 0.6589, 0.3672, 0.8768], ["Zr", 0.0313, 0.0293, 0.9222], ["O", 0.4857, 0.8317, 0.8228], ["O", 0.7908, 0.0095, 0.5949], ["Zr", 0.9286, 0.8595, 0.5553], ["O", 0.2681, 0.2577, 0.5262], ["O", 0.638, 0.2813, 0.693], ["O", 0.5589, 0.7958, 0.744], ["Zr", 0.3442, 0.9174, 0.8424], ["Zr", 0.5525, 0.0841, 0.9146], ["Zr", 0.1229, 0.6016, 0.7054], ["Zr", 0.205, 0.4575, 0.8857], ["O", 0.7627, 0.4005, 0.7573], ["O", 0.5309, 0.4316, 0.5201], ["O", 0.7278, 0.9675, 0.6875], ["O", 0.0731, 0.0861, 0.7799], ["O", 0.833, 0.7386, 0.7031], ["O", 0.751, 0.4323, 0.5361], ["O", 0.1982, 0.0765, 0.9419], ["Zr", 0.7958, 0.0087, 0.7424], ["Zr", 0.8546, 0.635, 0.6426], ["Zr", 0.2683, 0.2997, 0.6704], ["O", 0.8955, 0.2351, 0.696], ["O", 0.8027, 0.8295, 0.9641], ["Zr", 0.7397, 0.7205, 0.9224], ["O", 0.5278, 0.3917, 0.6108], ["O", 0.8459, 0.5936, 0.9273], ["O", 0.0395, 0.6415, 0.9622], ["O", 0.6429, 0.0858, 0.9662], ["Si", 0.1291, 0.079, 0.6274], ["O", 0.1616, 0.5402, 0.7735], ["O", 0.9785, 0.2141, 0.9358], ["Si", 0.3046, 0.6794, 0.6242], ["Zr", 0.6221, 0.0853, 0.5709], ["O", 0.4981, 0.2061, 0.5726], ["O", 0.9327, 0.4017, 0.4966], ["O", 0.1852, 0.1122, 0.5817], ["O", 0.1994, 0.6219, 0.8619], ["O", 0.8893, 0.3078, 0.6036], ["O", 0.344, 0.9815, 0.7831], ["O", 0.317, 0.4793, 0.5335], ["O", 0.4951, 0.4509, 0.8819], ["O", 0.735, 0.649, 0.7738], ["Zr", 0.4035, 0.35, 0.5614], ["O", 0.8016, 0.7705, 0.8625], ["Zr", 0.2003, 0.3685, 0.7832], ["O", 0.5733, 0.0018, 0.5233], ["O", 0.9433, 0.6036, 0.8003], ["O", 0.7569, 0.1855, 0.5346], ["O", 0.0634, 0.7262, 0.7437], ["O", 0.6411, 0.5976, 0.4905], ["Zr", 0.5824, 0.5451, 0.6327], ["O", 0.1529, 0.61, 0.5012], ["O", 0.5967, 0.6794, 0.8888], ["O", 0.3791, 0.8878, 0.9804], ["Si", 0.4184, 0.8336, 0.935], ["O", 0.8207, 0.7901, 0.5194], ["O", 0.9442, 0.9979, 0.9738], ["O", 0.987, 0.8267, 0.8104], ["O", 0.3784, 0.1442, 0.671], ["O", 0.69, 0.2058, 0.6222], ["O", 0.8321, 0.3675, 0.8558], ["O", 0.0743, 0.8237, 0.5345], ["O", 0.9367, 0.9403, 0.8823], ["Zr", 0.8936, 0.7417, 0.7632], ["O", 0.9953, 0.0473, 0.6191], ["O", 0.4296, 0.4397, 0.9746], ["O", 0.7496, 0.4816, 0.6498], ["Zr", 0.8123, 0.4936, 0.8033], ["Zr", 0.3804, 0.9586, 0.6448], ["Si", 0.1547, 0.1831, 0.5392], ["Zr", 0.6475, 0.2676, 0.7578], ["O", 0.6594, 0.4382, 0.9362], ["O", 0.1023, 0.8621, 0.943], ["O", 0.4113, 0.0606, 0.871], ["O", 0.7858, 0.8732, 0.7766], ["O", 0.2574, 0.7889, 0.805], ["O", 0.1022, 0.472, 0.5627], ["O", 0.5615, 0.5586, 0.7034], ["O", 0.0901, 0.3862, 0.8415], ["Zr", 0.8893, 0.1465, 0.5705], ["Zr", 0.1613, 0.7171, 0.9161], ["O", 0.5819, 0.338, 0.8134], ["O", 0.2297, 0.3102, 0.9152], ["O", 0.9769, 0.5666, 0.6788], ["O", 0.9416, 0.0106, 0.7086], ["O", 0.4901, 0.6182, 0.7997], ["Zr", 0.6614, 0.6966, 0.7141], ["Zr", 0.9792, 0.3097, 0.88], ["O", 0.0311, 0.4581, 0.914], ["O", 0.1254, 0.1825, 0.6632], ["O", 0.4258, 0.3565, 0.6822], ["O", 0.9017, 0.8057, 0.6208], ["O", 0.6174, 0.5885, 0.5738], ["O", 0.5231, 0.0349, 0.6227], ["Si", 0.9325, 0.8217, 0.8579], ["Si", 0.1268, 0.1091, 0.8256], ["Zr", 0.2843, 0.1614, 0.8958], ["O", 0.3014, 0.322, 0.6102], ["O", 0.0258, 0.7305, 0.8764], ["Si", 0.2049, 0.5496, 0.5453], ["O", 0.3122, 0.8224, 0.9012], ["Si", 0.9588, 0.5358, 0.947], ["O", 0.0307, 0.1525, 0.8609], ["Zr", 0.8629, 0.951, 0.6508], ["Zr", 0.7871, 0.313, 0.658], ["O", 0.2407, 0.2245, 0.7358], ["O", 0.031, 0.2376, 0.5482], ["Zr", 0.0392, 0.1806, 0.7248], ["O", 0.6788, 0.6893, 0.6497], ["Si", 0.641, 0.5127, 0.5326], ["O", 0.3753, 0.4219, 0.7625], ["O", 0.2425, 0.5667, 0.9384], ["O", 0.2276, 0.2054, 0.8271], ["Zr", 0.6135, 0.7075, 0.824], ["O", 0.7509, 0.147, 0.7727], ["O", 0.6793, 0.529, 0.8391], ["O", 0.5047, 0.1667, 0.7538], ["O", 0.4031, 0.5873, 0.6411]]}, "structure_after_r2scan": {"lattice_angstrom": [[11.81, 0.0, 0.0], [0.0, 11.81, 0.0], [0.0, 0.0, 31.515]], "sites_fractional": [["In", 0.999, 0.0217, 0.4681], ["In", 0.253, 0.2282, 0.4615], ["In", 0.0344, 0.5087, 0.4627], ["In", 0.2069, 0.78, 0.4932], ["In", 0.4786, 0.9427, 0.4761], ["In", 0.7765, 0.3011, 0.4841], ["In", 0.5015, 0.5155, 0.4615], ["In", 0.7486, 0.7307, 0.4687], ["P", 0.1425, 0.3699, 0.4178], ["P", 0.3935, 0.1064, 0.4249], ["P", 0.1165, 0.8775, 0.4264], ["P", 0.3612, 0.6416, 0.4266], ["P", 0.6313, 0.3723, 0.4251], ["P", 0.8637, 0.1453, 0.4272], ["P", 0.6275, 0.8635, 0.4237], ["P", 0.8867, 0.6213, 0.4215], ["In", 0.9977, 0.2487, 0.3757], ["In", 0.2492, 0.9969, 0.3775], ["In", 0.0023, 0.7541, 0.3752], ["In", 0.2627, 0.5093, 0.3747], ["In", 0.5039, 0.2479, 0.3769], ["In", 0.75, 0.0033, 0.3786], ["In", 0.4968, 0.7448, 0.376], ["In", 0.7512, 0.4985, 0.3759], ["P", 0.125, 0.125, 0.3279], ["P", 0.375, 0.375, 0.3279], ["P", 0.125, 0.625, 0.3279], ["P", 0.375, 0.875, 0.3279], ["P", 0.625, 0.125, 0.3279], ["P", 0.875, 0.375, 0.3279], ["P", 0.625, 0.625, 0.3279], ["P", 0.875, 0.875, 0.3279], ["In", 0.0, 0.0, 0.2811], ["In", 0.25, 0.25, 0.2811], ["In", 0.0, 0.5, 0.2811], ["In", 0.25, 0.75, 0.2811], ["In", 0.5, 0.0, 0.2811], ["In", 0.75, 0.25, 0.2811], ["In", 0.5, 0.5, 0.2811], ["In", 0.75, 0.75, 0.2811], ["P", 0.125, 0.375, 0.2342], ["P", 0.375, 0.125, 0.2342], ["P", 0.125, 0.875, 0.2342], ["P", 0.375, 0.625, 0.2342], ["P", 0.625, 0.375, 0.2342], ["P", 0.875, 0.125, 0.2342], ["P", 0.625, 0.875, 0.2342], ["P", 0.875, 0.625, 0.2342], ["In", 0.0, 0.25, 0.1874], ["In", 0.25, 0.0, 0.1874], ["In", 0.0, 0.75, 0.1874], ["In", 0.25, 0.5, 0.1874], ["In", 0.5, 0.25, 0.1874], ["In", 0.75, 0.0, 0.1874], ["In", 0.5, 0.75, 0.1874], ["In", 0.75, 0.5, 0.1874], ["P", 0.125, 0.125, 0.1405], ["P", 0.375, 0.375, 0.1405], ["P", 0.125, 0.625, 0.1405], ["P", 0.375, 0.875, 0.1405], ["P", 0.625, 0.125, 0.1405], ["P", 0.875, 0.375, 0.1405], ["P", 0.625, 0.625, 0.1405], ["P", 0.875, 0.875, 0.1405], ["In", 0.9963, 0.0057, 0.092], ["In", 0.2466, 0.2525, 0.0924], ["In", 0.9993, 0.5041, 0.0901], ["In", 0.2431, 0.7556, 0.0939], ["In", 0.4993, 0.0031, 0.0922], ["In", 0.7484, 0.2499, 0.0935], ["In", 0.5022, 0.4951, 0.0939], ["In", 0.7523, 0.7488, 0.0944], ["P", 0.1285, 0.3748, 0.0393], ["P", 0.3701, 0.1287, 0.0435], ["P", 0.1163, 0.8753, 0.0442], ["P", 0.3724, 0.6246, 0.0502], ["P", 0.6169, 0.363, 0.0433], ["P", 0.8668, 0.1291, 0.044], ["P", 0.6353, 0.8815, 0.0473], ["P", 0.876, 0.6366, 0.0443], ["In", 0.9793, 0.2609, 0.9951], ["In", 0.2519, 0.9915, 0.999], ["In", 0.9731, 0.7908, 0.9892], ["In", 0.2697, 0.4987, 0.9972], ["In", 0.4691, 0.2652, 0.9918], ["In", 0.77, 0.9798, 0.9926], ["In", 0.517, 0.7385, 0.0101], ["In", 0.7434, 0.4989, 0.004], ["O", 0.4844, 0.8901, 0.9039], ["Zr", 0.4592, 0.4452, 0.8116], ["O", 0.1366, 0.1144, 0.4932], ["Zr", 0.3767, 0.7991, 0.7549], ["O", 0.305, 0.4024, 0.8367], ["O", 0.356, 0.8532, 0.5034], ["O", 0.4442, 0.6915, 0.9489], ["O", 0.0374, 0.2948, 0.761], ["O", 0.2059, 0.9698, 0.6434], ["O", 0.9417, 0.0115, 0.5313], ["O", 0.362, 0.9295, 0.7096], ["Zr", 0.5204, 0.5327, 0.9317], ["Zr", 0.5124, 0.2245, 0.6476], ["O", 0.6405, 0.6235, 0.9725], ["O", 0.6368, 0.2001, 0.8823], ["O", 0.4288, 0.1659, 0.9368], ["O", 0.3697, 0.7989, 0.6231], ["O", 0.9011, 0.4263, 0.9801], ["O", 0.1899, 0.9925, 0.8567], ["O", 0.2616, 0.6417, 0.5743], ["Zr", 0.942, 0.4116, 0.5616], ["Zr", 0.3949, 0.5095, 0.7076], ["Zr", 0.3495, 0.0889, 0.7436], ["Zr", 0.1284, 0.6573, 0.8052], ["O", 0.1965, 0.6708, 0.6514], ["O", 0.2222, 0.4471, 0.6875], ["O", 0.9061, 0.5566, 0.5917], ["O", 0.3065, 0.6531, 0.7276], ["Zr", 0.6613, 0.3619, 0.8724], ["Zr", 0.0252, 0.0086, 0.9183], ["O", 0.4855, 0.809, 0.8167], ["O", 0.781, 0.0079, 0.6001], ["Zr", 0.9376, 0.8508, 0.5582], ["O", 0.2585, 0.2537, 0.5291], ["O", 0.6305, 0.2519, 0.6967], ["O", 0.515, 0.7726, 0.7224], ["Zr", 0.3576, 0.8942, 0.8456], ["Zr", 0.5488, 0.0735, 0.9074], ["Zr", 0.1397, 0.5992, 0.703], ["Zr", 0.2051, 0.4353, 0.8868], ["O", 0.7715, 0.3433, 0.7601], ["O", 0.534, 0.4369, 0.5222], ["O", 0.7106, 0.965, 0.6933], ["O", 0.0829, 0.0598, 0.7775], ["O", 0.8227, 0.7851, 0.7043], ["O", 0.7559, 0.4244, 0.5363], ["O", 0.1935, 0.0544, 0.9398], ["Zr", 0.7835, 0.945, 0.7491], ["Zr", 0.8522, 0.6303, 0.6423], ["Zr", 0.2661, 0.2844, 0.6714], ["O", 0.8945, 0.2204, 0.6925], ["O", 0.8038, 0.8081, 0.9622], ["Zr", 0.7448, 0.6997, 0.9202], ["O", 0.5278, 0.3791, 0.6106], ["O", 0.8452, 0.5674, 0.9211], ["O", 0.0306, 0.6244, 0.9572], ["O", 0.6496, 0.038, 0.9529], ["Si", 0.1202, 0.0652, 0.6274], ["O", 0.1559, 0.5144, 0.7696], ["O", 0.975, 0.1953, 0.9335], ["Si", 0.3094, 0.675, 0.6216], ["Zr", 0.6123, 0.0901, 0.566], ["O", 0.5028, 0.2045, 0.5455], ["O", 0.9367, 0.3945, 0.4968], ["O", 0.1708, 0.1002, 0.5812], ["O", 0.1853, 0.5938, 0.8607], ["O", 0.8806, 0.2926, 0.6048], ["O", 0.3394, 0.9601, 0.7865], ["O", 0.3184, 0.4655, 0.5321], ["O", 0.4999, 0.4543, 0.876], ["O", 0.7723, 0.5862, 0.7488], ["Zr", 0.4107, 0.3379, 0.56], ["O", 0.7964, 0.7559, 0.8603], ["Zr", 0.193, 0.3488, 0.7843], ["O", 0.5842, 0.9748, 0.5256], ["O", 0.952, 0.5854, 0.7971], ["O", 0.7577, 0.1751, 0.5338], ["O", 0.0837, 0.7206, 0.7456], ["O", 0.649, 0.5956, 0.492], ["Zr", 0.5859, 0.5307, 0.6334], ["O", 0.1568, 0.6021, 0.5003], ["O", 0.5985, 0.6687, 0.8882], ["O", 0.3733, 0.8748, 0.9783], ["Si", 0.4004, 0.8153, 0.9332], ["O", 0.8342, 0.7819, 0.5203], ["O", 0.9406, 0.9822, 0.9708], ["O", 0.9211, 0.8324, 0.795], ["O", 0.3728, 0.1316, 0.6789], ["O", 0.6718, 0.2043, 0.6202], ["O", 0.8322, 0.3487, 0.8533], ["O", 0.0836, 0.8148, 0.5378], ["O", 0.9283, 0.9314, 0.8743], ["Zr", 0.9114, 0.6972, 0.7491], ["O", 0.9881, 0.0268, 0.622], ["O", 0.422, 0.4291, 0.9704], ["O", 0.7483, 0.465, 0.651], ["Zr", 0.8225, 0.4684, 0.7953], ["Zr", 0.3728, 0.9558, 0.6467], ["Si", 0.146, 0.178, 0.5399], ["Zr", 0.6472, 0.2253, 0.7606], ["O", 0.6537, 0.4244, 0.9327], ["O", 0.0823, 0.8418, 0.9366], ["O", 0.4106, 0.0586, 0.8637], ["O", 0.7019, 0.7874, 0.7749], ["O", 0.2626, 0.7646, 0.8082], ["O", 0.106, 0.4656, 0.5627], ["O", 0.5605, 0.5437, 0.7009], ["O", 0.0905, 0.3661, 0.8416], ["Zr", 0.8819, 0.1319, 0.5732], ["Zr", 0.1437, 0.6993, 0.9104], ["O", 0.5807, 0.3276, 0.8105], ["O", 0.2317, 0.2883, 0.9151], ["O", 0.9651, 0.6003, 0.6912], ["O", 0.9229, 0.9968, 0.7136], ["O", 0.5105, 0.5971, 0.7909], ["Zr", 0.6547, 0.6909, 0.7165], ["Zr", 0.9758, 0.2872, 0.8777], ["O", 0.0304, 0.4315, 0.9144], ["O", 0.1212, 0.1687, 0.6631], ["O", 0.4223, 0.3477, 0.6845], ["O", 0.8934, 0.7945, 0.6209], ["O", 0.6333, 0.5828, 0.5764], ["O", 0.4979, 0.0556, 0.6183], ["Si", 0.9176, 0.817, 0.8469], ["Si", 0.1306, 0.0856, 0.8239], ["Zr", 0.2817, 0.1405, 0.8939], ["O", 0.3369, 0.271, 0.6136], ["O", 0.0291, 0.7367, 0.8586], ["Si", 0.2094, 0.5409, 0.5439], ["O", 0.293, 0.7951, 0.9006], ["Si", 0.9544, 0.5132, 0.9445], ["O", 0.0323, 0.1329, 0.8577], ["Zr", 0.8456, 0.9372, 0.6564], ["Zr", 0.7761, 0.2973, 0.6587], ["O", 0.2308, 0.221, 0.7353], ["O", 0.0242, 0.2352, 0.5505], ["Zr", 0.0265, 0.1606, 0.725], ["O", 0.6852, 0.6766, 0.6528], ["Si", 0.649, 0.5098, 0.5338], ["O", 0.363, 0.4144, 0.7605], ["O", 0.2363, 0.5553, 0.9361], ["O", 0.229, 0.1847, 0.8242], ["Zr", 0.6213, 0.6938, 0.8235], ["O", 0.7315, 0.0853, 0.7756], ["O", 0.6991, 0.5238, 0.8325], ["O", 0.4872, 0.1556, 0.7602], ["O", 0.4041, 0.5815, 0.6398]]}, "definitions": "The barrier for holes is the channel's valence edge less the insulator's, and that for electrons is the insulator's conduction edge less the channel's. By our own rule, the glass's valence edge passes over one filled level for every 20 anions, which in oxides usually puts it 0.2 to 0.7 eV under the highest, and with nitrogen can put it further. Its conduction edge passes over up to as many empty levels that are spread over fewer than ten atoms.", "run_times": ["r²SCAN and HSE06 on the channel's crystal in our DFT code (8 atoms): 28 s on 16 vCPUs (AMD EPYC).", "melt, quench and vibrations of the glass with PET-MAD, 6 runs (105 atoms): 1,976 to 2,163 s each on 4 vCPUs (AMD EPYC).", "r²SCAN relaxation of the glass in our DFT code, 6 runs (105 atoms): 172 to 545 s each on 16 vCPUs (AMD EPYC, Intel Xeon).", "levels of the glass in our DFT code, once with HSE06 and twice with dielectric-dependent PBE0, 6 runs (105 atoms): 219 to 463 s each on 16 vCPUs (AMD EPYC, Intel Xeon).", "melt and quench of the insulator on the channel with PET-MAD, 10 runs (235 atoms): 772 to 1,192 s each on 16 vCPUs (AMD EPYC, Intel Xeon).", "r²SCAN relaxation of the stack in our DFT code, 10 runs (235 atoms): 245 to 734 s each on 16 vCPUs (AMD EPYC, Intel Xeon)."]}